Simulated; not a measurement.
{"formula": "Zr4Ti2In3N3", "space_group": "C2/c", "property": "plasma frequency and Fermi velocity", "method": {"name": "r²SCAN", "program": "The DFT code and BoltzTraP2 26.3.1", "known_error": "In our tests on 28 metals, its plasma frequencies missed the measured ones by 13% in the median and were mostly too high, most of all in the magnets Fe and FeSn, at 1.7 and 2.6 times the measured."}, "notes": ["BoltzTraP2 interpolated the bands from 3096 irreducible k-points. The sums over the Fermi surface are at 300 K, without spin–orbit coupling. The plasma frequency is Drude's, unscreened. All electrons are taken to have one mean free path λ, which isn't calculated. Correlations that make electrons heavier are left out."], "structure": {"cell": {"a": 9.662, "b": 5.579, "c": 14.979, "beta": 102.46}, "sites": [["Zr", "8f", 0.1123, 0.0816, 0.0856], ["Zr", "8f", 0.2204, 0.0842, 0.4144], ["Ti", "8f", 0.0585, 0.416, 0.9237], ["In", "4e", 0, 0.8984, 0.25], ["In", "8f", 0.1576, 0.4252, 0.2491], ["N", "4c", 0.25, 0.25, 0], ["N", "8f", 0.0801, 0.259, 0.5]], "relaxed_in": "r²SCAN", "starting_structure": "a calculated one from the Open Quantum Materials Database"}, "values": {"plasma_frequency_eV": 2.77, "rms_fermi_velocity_1e5_m_per_s": 3.25, "resistivity_times_mean_free_path_1e-16_ohm_m2": 22.4, "lowest_plasma_frequency_eV": 2.7, "highest_plasma_frequency_eV": 2.82, "resistivity_times_mean_free_path_along_best_axis_1e-16_ohm_m2": 20.2, "resistivity_times_mean_free_path_along_worst_axis_1e-16_ohm_m2": 23.8}, "ground_state": {"method": "r²SCAN", "program": "dft", "energy_above_hull_meV_per_atom": 24, "magnetic_order": "none"}, "notes_on_the_results": {"notes": ["The plasma frequency is 2.82 eV at 7° from the normal to the bc plane, 2.78 along b and 2.70 at 7° from c, with a root mean square of 2.77. On their own k-mesh, these sums have 0.45 states per eV and atom at the Fermi level.", "The resistivity times λ is 20.2 × 10⁻¹⁶ Ω m² at 9° from the normal to the ab plane, 23.4 at 9° from a and 23.8 along b, with a harmonic mean of 22.4."]}, "run_times": {"this_property": ["r²SCAN single point with band energies, 11 runs (24 atoms, 120 k-points): from 50 s (bands at 61 k-points) to 6.0 min (bands at 1,032 k-points) on 16 vCPUs, summing to 28 min.", "BoltzTraP2, band interpolation and Boltzmann transport, 5 runs (24 atoms, 12 bands): from 3 s (61 irreducible k-points) to 72 s (3,096 irreducible k-points) on 4 vCPUs (AMD EPYC), summing to 93 s.", "Together these used 7.5 vCPU-hours."]}}